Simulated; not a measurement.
{"formula": "Cu2GeS3", "space_group": "Cc", "property": "the elastic constants, and the bulk, shear and Young's moduli", "method": {"name": "small strains, starting from the crystal as relaxed in RPBE", "program": "our DFT code", "run_in": "RPBE", "as_run": ["Our DFT code strained the relaxed crystal, in RPBE."], "in_general": "The cell is strained slightly along each independent direction, its atoms are relaxed, and the elastic constants are read from the stresses, in the ground state's own method and magnetic order. The moduli are Hill's means for a dense polycrystal at 0 K. They say how a perfect crystal gives at first, and nothing of when it yields or breaks. Our DFT code, VASP or ABINIT gives the forces and stresses, and our own scripts fit the constants to them. Outside our DFT code they also relax the atoms, and they correct VASP's stress for its cutoff."}, "notes": ["Our DFT code strained the relaxed crystal, in RPBE."], "structure": {"cell": {"a": 6.572, "b": 11.461, "c": 6.615, "beta": 109.15}, "sites": [["Cu", "4a", 0, 0.084, 0], ["Cu", "4a", 0.0084, 0.2512, 0.4994], ["Ge", "4a", 0.022, 0.4125, 0.0182], ["S", "4a", 0.3822, 0.0829, 0.1322], ["S", "4a", 0.3848, 0.2475, 0.6275], ["S", "4a", 0.3867, 0.4152, 0.1258]], "relaxed_in": "RPBE", "starting_structure": "a calculated one from the Materials Project"}, "values": {"bulk_modulus_in_GPa": 62, "shear_modulus_in_GPa": 32, "Young's_modulus_in_GPa": 81}, "notes_on_the_results": {"notes": ["Elastic constants in GPa (atoms relaxed under strains of about 1%, x along a and y in the plane of a and b): C₁₁ = 116, C₁₂ = 39.8, C₁₃ = 32.6, C₂₂ = 116, C₂₃ = 34.4, C₃₃ = 114, C₄₄ = 26.3, C₅₅ = 26.7, C₆₆ = 36.3, C₁₅ = 10.8, C₂₅ = −11.1, C₃₅ = 0.4, C₄₆ = −9.9.", "A polycrystal, by Hill's mean: bulk modulus 62.2 GPa, shear modulus 31.7 GPa, Young's modulus 81.2 GPa, Poisson's ratio 0.28."]}, "run_times": {"this_calculation": ["Our DFT code, RPBE relaxation in a fixed cell for the elastic constants, 8 runs (12 atoms, 1,210 k-points): from 2.1 min to 7.0 min (both of those: 5 steps) on 16 vCPUs, summing to 37 min."]}}